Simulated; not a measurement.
{"formula": "La3Cu3Bi4", "space_group": "I-43d", "property": "point defect", "of": {"defect": "O on Bi's site"}, "method": {"name": "r²SCAN+rVV10 supercell at one k-point, searched from several starting structures in PBEsol, corrected for its size, and set against HSE06's band edges", "program": "VASP 6.6.1, with our DFT code for the band edges and the permittivity, and pydefect 0.10.1 for the correction", "known_error": "Twenty donors' levels were 0.15 eV from measured ones on average, but the seven deeper than 0.1 eV were 0.4 off and the worst 1.4; formation energies were 0.5 eV off for Schottky and Frenkel pairs, nearly all in halides, and a like calculation of neutral oxygen vacancies was 0.8 eV off."}, "notes": ["Charges from +1 to −3 were calculated, in a supercell of 60 atoms whose images lie 10.0 Å apart. There, at one mean-value k-point, away from Γ, VASP relaxed 21 defect structures with PBEsol, and then, with r²SCAN+rVV10, the best at each charge that the defect held. A relaxation stops, often at its first step in the second functional, once it is predicted to gain under 4 meV more in the first or 8 meV in the second, and that gain is counted. One that runs out of steps may have up to 50 meV left. The size correction (after Kumagai and Oba) uses a static permittivity of 28, from our DFT code's perturbation theory with r²SCAN. That functional gives this crystal a direct gap of only 0.49 eV, so the permittivity is a rough one, from a coarse k-mesh that avoids the points of high symmetry.", "O₂ is taken as no richer than at 1000 K and 1 bar, and all else is at 0 K.", "The remaining notes are on the crystal's structure and ground state.", "The ground state's band edges weren't searched for again with spin–orbit coupling, so its gap with that may be too wide. The ground state's two gaps alone don't show whether spin–orbit coupling has inverted the bands.", "With spin–orbit coupling a gap in r²SCAN+rVV10 is usually too narrow, unless the bands are inverted, so it needn't be nearer the real one than the gap without."], "caution": "Some of these results are doubtful; see the notes after them.", "values": {"host_band_gap_eV": 0.54, "stable_charges": [1, 0], "transition_levels": [{"charges": "+1/0", "above_valence_band_eV": 0.08, "below_conduction_band_eV": 0.46}], "formation_energy_with_fermi_level_at_valence_band_top_eV": {"+1": 3.82, "0": 3.9, "-1": 4.52, "-2": 5.24, "-3": 6.25}, "formation_energy_with_fermi_level_in_mid_gap_eV": 3.9, "growth_for_these_energies": {"favours_the_defect": "most", "chemical_potentials_from_elements_at_0_K_eV": {"O": -4.82, "Bi": -0.05}, "in_equilibrium_with": ["the phases into which the crystal would decompose, in its place", "solid LaBi₂ from our own calculations", "solid LaBi from the Materials Project", "solid La₂BiO₂ from the Materials Project"]}, "unpaired_electrons": {"+1": 0, "0": 1}}, "structure": {"cell": {"a": 10.024}, "sites": [["La", "12a", 0.375, 0, 0.25], ["Cu", "12b", 0.875, 0, 0.25], ["Bi", "16c", 0.0805, 0.0805, 0.0805]], "relaxed_in": "r²SCAN+rVV10", "starting_structure": "a calculated one from the Materials Project"}, "ground_state": {"method": "r²SCAN+rVV10", "program": "our DFT code", "energy_above_hull_meV_per_atom": 8, "magnetic_order": "none"}, "notes_on_the_results": {"notes": ["Aligned by the mean electrostatic potential, HSE06's valence-band top lies 0.10 eV below r²SCAN+rVV10's, and its conduction-band bottom level with r²SCAN+rVV10's, whose gap is 0.43 eV with the supercell's settings. These values leave out spin–orbit coupling, which narrows the ground state's gap by 0.21 eV. Unless it is said below, a deep level stays put while those edges move, so its depth changes by that edge's shift.", "No negative state was found to be stable in the gap (though the crossing (0/−1) lies only 0.08 eV inside the conduction band).", "At a charge of +1, it has 3 La at 2.37 to 2.40 Å, where Bi had 3 Cu at 2.79 Å and 6 La at 3.44 to 3.50 Å (of which 3 La are now 4.61 Å away and 3 Cu are now 3.07 to 3.15 Å away), and lies 1.3 Å off the site. At a charge of 0, with one unpaired electron and 40% of the atoms' spin on two La and one Cu, it has 1 Cu at 1.97 Å and 2 La at 2.23 Å, where Bi had 3 Cu at 2.79 Å and 6 La at 3.44 to 3.50 Å (of which 4 La are now 3.81 to 4.94 Å away and 2 Cu are now 3.54 to 3.62 Å away), and lies 1.5 Å off the site.", "At a charge of −3 it or the atoms near it can rearrange, but the best such structure that was found misses being stable by 0.74 eV where it comes nearest: it has 1 Cu at 1.96 Å and 2 La at 2.17 to 2.23 Å, where Bi had 3 Cu at 2.79 Å and 6 La at 3.44 to 3.50 Å (of which 4 La are now 3.82 to 5.02 Å away and 2 Cu are now 3.53 to 3.57 Å away), and lies 1.7 Å off the site.", "These energies put the crystal 8 meV per atom above its competing phases of other formulas, which is within the functional's error, so it is taken as level with them, which narrows the chemical potentials' range or fixes them.", "Much of the conduction-band bottom lies on La, whose 4f levels r²SCAN+rVV10 misplaces, so the defect's levels are less sure than usual.", "At a charge of −1 and −2, where it isn't stable, the last carriers may be the band's own, which only so small a cell holds near the defect. The level (+1/0) lies inside r²SCAN's own valence band, and would leave the gap if it moved with that edge to HSE06's. The level (+1/0) lies so near the valence-band top that the charge +1 may not be stable. Only the nearest neighbours are listed, so longer bonds may be left out.", "The remaining notes are on the crystal's structure and ground state.", "In r²SCAN+rVV10, a gap as narrow as this crystal's is often half the real one, or less."]}, "run_times": {"this_property": ["Our DFT code, r²SCAN single point, 2 runs (20 atoms): 20 s (3×3×3 k-mesh) and 39 s (5×5×5 k-mesh) on 4 vCPUs (AMD EPYC).", "Our DFT code, r²SCAN single point with band energies (20 atoms, 4×4×4 k-mesh, bands at 20 k-points): 22 s on 16 vCPUs (AMD EPYC).", "Our DFT code, r²SCAN single point with band energies, 2 runs (20 atoms): 52 s (4×4×4 k-mesh, bands at 9 k-points) and 57 s (32 k-points, bands at 4 k-points) on 4 vCPUs.", "Our DFT code, HSE06 single point with band energies (20 atoms, 3×3×3 k-mesh, bands at 1 k-point): 3.3 min on 16 vCPUs (AMD EPYC).", "Our DFT code, r²SCAN DFPT permittivity and Born charges with their ground state (20 atoms, 3×3×3 k-mesh): 76 s on one H100 GPU.", "Our DFT code, r²SCAN DFPT Γ-point phonons with their ground state (20 atoms, 3×3×3 k-mesh): 2.3 min on one H100 GPU.", "pydefect, finite-size charge corrections, 24 runs: 2 to 3 s each on 4 vCPUs (AMD EPYC), summing to 50 s.", "Its runs, timed or not, include those on the perfect crystal, and any on an element, but not those behind its hull of competing phases."]}}